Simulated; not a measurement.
{"formula": "Zn3MnTe4", "space_group": "P-43m", "property": "lattice thermal conductivity", "of": {"temperature_K": 600}, "method": {"name": "the phonons' Boltzmann equation with three-phonon, four-phonon and isotope scattering but none by spins, and wave-like tunnelling between branches, on forces from r²SCAN+rVV10", "program": "The DFT code, phono3py 4.13 and FourPhonon 1.3, with our own scripts for the force constants", "known_error": "In our test of r²SCAN near 300 K on 44 crystals that are bonded in three dimensions, it lay typically 13% above single crystals' measured values and 50% above polycrystals', and one in ten was off by a factor of 2. None of those was a metal or a magnet, or held hydrogen."}, "notes": ["The crystal is taken as perfectly ordered, and any mixing of its elements on one kind of site, as in a solid solution, would usually lower the conductivity, and greatly if their masses differ widely.", "The conductivity is a mean over directions, for the perfect lattice as it is at 0 K, whether or not that survives to this temperature.", "The force constants were fitted to the forces in 40 randomly displaced supercells, with Born charges found by perturbation theory with PBEsol+U, on the crystal as relaxed in that, with a U of 3.9 eV on Mn.", "The strongest bonds set the cubic forces' share, which says little of a loosely held atom.", "The carriers' medians are weighted by the heat that each mode carries, and that of the free path needn't be the product of the other two. These medians follow whichever modes still carry the heat, so more scattering can raise them.", "Branches are counted from the lowest at each wavevector.", "The phonons' mesh has 1,331 wavevectors, and a listed mode's share of the heat is that of all its equivalent wavevectors together. The modes nearest Γ also stand for the longer waves that the mesh misses, so their shares, and those of the lowest frequencies, depend on the mesh. The four-phonon rates are sampled at random, so the lifetime and share of a mode that is scattered mostly that way can be far off.", "Tunnelling between branches is in the conductivity, and is left out of the shares of the heat and of the medians.", "The heat capacity and the diffusivity too are the vibrations' alone.", "Wavevectors q are in the reciprocal axes of the conventional cell.", "The values leave out spin–orbit coupling.", "The remaining notes are on the crystal's structure and ground state.", "Without a U, the gap in r²SCAN+rVV10 of a compound with moments on an open d shell can be several times too narrow.", "With spin–orbit coupling a gap in r²SCAN+rVV10 is usually too narrow, so it needn't be nearer the real one than the gap without.", "r²SCAN+rVV10 can choose the wrong magnetic order, or give one to a crystal that really has none."], "structure": {"cell": {"a": 6.137}, "sites": [["Zn", "3c", 0, 0.5, 0.5], ["Mn", "1a", 0, 0, 0], ["Te", "4e", 0.2541, 0.2541, 0.2541]], "relaxed_in": "r²SCAN+rVV10", "starting_structure": "a calculated one, made by putting other elements into a structure from the Materials Project or the Crystallography Open Database and relaxing it with the learned potential PET-OMat"}, "values": {"conductivity_W_per_m_K": 5.1, "isotopically_pure_conductivity_W_per_m_K": 5.2, "conductivity_in_100_nm_grains_W_per_m_K": 2.7, "frequency_below_which_heat_is_carried_in_100_nm_grains_cm-1": {"50%": 41, "90%": 92}, "percent_of_heat_by_the_lowest_three_branches_in_100_nm_grains": 61, "lattice_thermal_diffusivity_mm2_per_s": 3.6, "isochoric_heat_capacity_MJ_per_m3_K": 1.42, "heat_carriers": {"median_free_path_nm": 100, "median_speed_km_per_s": 2.0, "median_lifetime_ps": 58, "percent_of_heat_capacity_that_carries_half_the_heat": 0.83}, "frequency_below_which_heat_is_carried_cm-1": {"50%": 28, "90%": 73}, "percent_of_heat_by_frequency_cm-1": {"0 to 20": 22, "20 to 30": 29, "30 to 40": 18, "40 to 50": 9, "50 to 60": 6, "60 to 70": 5, "70 to 80": 3, "80 to 90": 3, "90 to 100": 2, "over 100": 4}, "percent_of_heat_by_branch": {"1": 29, "2": 29, "3": 21, "4": 1, "5": 2, "6": 3, "7 to 24": 16}, "modes_that_carry_the_most_heat": [{"branch": 3, "at": "q = (1/11, 1/11, 0)", "equivalent_wavevectors": 12, "frequency_cm-1": 27, "speed_km_per_s": 3.7, "lifetime_ps": 98, "percent_of_heat": 6.8}, {"branch": 3, "at": "q = (1/11, 0, 0)", "equivalent_wavevectors": 6, "frequency_cm-1": 17, "speed_km_per_s": 3.5, "lifetime_ps": 160, "percent_of_heat": 5.8}, {"branch": 2, "at": "q = (2/11, 1/11, 0)", "equivalent_wavevectors": 24, "frequency_cm-1": 24, "speed_km_per_s": 2.0, "lifetime_ps": 130, "percent_of_heat": 4.3}, {"branch": 1, "at": "q = (2/11, 1/11, 0)", "equivalent_wavevectors": 24, "frequency_cm-1": 19, "speed_km_per_s": 2.0, "lifetime_ps": 120, "percent_of_heat": 4.0}, {"branch": 2, "at": "q = (2/11, 1/11, 1/11)", "equivalent_wavevectors": 24, "frequency_cm-1": 22, "speed_km_per_s": 1.7, "lifetime_ps": 130, "percent_of_heat": 2.9}, {"branch": 1, "at": "q = (1/11, 0, 0)", "equivalent_wavevectors": 6, "frequency_cm-1": 11, "speed_km_per_s": 2.1, "lifetime_ps": 210, "percent_of_heat": 2.9}, {"branch": 2, "at": "q = (1/11, 0, 0)", "equivalent_wavevectors": 6, "frequency_cm-1": 11, "speed_km_per_s": 2.1, "lifetime_ps": 210, "percent_of_heat": 2.9}, {"branch": 1, "at": "q = (2/11, 1/11, 1/11)", "equivalent_wavevectors": 24, "frequency_cm-1": 21, "speed_km_per_s": 1.8, "lifetime_ps": 100, "percent_of_heat": 2.6}], "heat_capacity_weighted_anharmonic_linewidth_percent_of_frequency": 3.2, "that_linewidth_without_four_phonon_scattering_percent": 1.1, "cubic_forces_at_classical_thermal_displacements_percent_of_harmonic": 30, "four_phonon_percent_of_heat_carrying_phonons_scattering": 36, "tunnelling_percent_of_conductivity": 3}, "ground_state": {"method": "r²SCAN+rVV10", "program": "dft", "energy_above_hull_meV_per_atom": 18, "magnetic_order": "antiferromagnetic"}, "notes_on_the_results": {"notes": ["The forces are those of the antiferromagnetic state that was calculated, at 0 K. Its spins then have less symmetry than the crystal, so the fit averages the force constants over their domains, and misses the harmonic forces by 1.1%. Heat that the spins carry is left out, and so is their scattering of phonons. That scattering would lower the lattice's part, above all where the spins are disordered. In our test at 300 K, MnF₂, MnO and MnTe, and NiO and Fe₂O₃ with a U, came out at 0.7 to 1.4 times their measured conductivities, but Cr₂O₃ at 3.4 times.", "The conductivity would be 63% higher without four-phonon scattering, and unchanged in the relaxation-time approximation.", "Our own correction for the longest sound waves, which phono3py's mesh samples poorly, gives 11% of the conductivity.", "The grains' walls are taken to scatter every phonon. The conductivity in grains includes 0.15 W/(m K) of tunnelling, which was calculated again with the walls' scattering added to the modes' widths.", "Tunnelling isn't calculated again for the mean values without four-phonon scattering and with one isotope of each element, but is held at 0.17 W/(m K).", "By the fitted force constants, the lowest optical mode at Γ is 53 cm⁻¹, with 53% of its kinetic energy on Te and 47% on Zn; and the lowest mode of the waves that double the cell, at R, is 38 cm⁻¹, with 62% of its kinetic energy on Te and 38% on Zn. Under 40 cm⁻¹ the fit can be off by tens of cm⁻¹, and can hide a weak instability. A mode can be low because its atoms are heavy, so these shares needn't show which atom is held most loosely.", "A separate calculation of its harmonic spectrum, by frozen waves, found no imaginary mode at its own wavevectors."]}, "run_times": {"this_property": ["Drawing of randomly displaced supercells: 1 s on 4 vCPUs (AMD EPYC).", "r²SCAN+rVV10 single point, 44 runs (spin-polarised): from 27 s (48 atoms, 6 k-points) to 1.8 min (80 atoms, 9 k-points) on 16 vCPUs (AMD EPYC), summing to 35 min.", "PBEsol+U single point, 2 runs (16 atoms, spin-polarised): 14 s (24 k-points) and 39 s (90 k-points) on 4 vCPUs (AMD EPYC).", "PBEsol+U relaxation (16 atoms, 24 k-points, spin-polarised, 4 steps): 34 s on 4 vCPUs (AMD EPYC).", "PBEsol+U single point with band energies, 2 runs (16 atoms, 90 k-points, spin-polarised): 21 s (bands at 20 k-points) and 37 s (bands at 58 k-points) on 16 vCPUs (AMD EPYC).", "PBEsol+U DFPT permittivity and Born charges with their ground state (16 atoms, 54 k-points, 128-point k-mesh for the density and further k-points of its own for the field's response, spin-polarised): 69 s on 32 vCPUs (AMD EPYC).", "phono3py and FourPhonon, phonon Boltzmann transport with three-phonon scattering and randomly sampled four-phonon processes, after a fit of force constants to given forces (8 atoms, 1,331 three-phonon q-points): 84 s on 16 vCPUs (AMD EPYC).", "Together these used 11 vCPU-hours."]}}